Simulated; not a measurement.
{"formula": "V5Si3", "space_group": "P6_3/mcm", "property": "dilute substitutional solute", "of": {"solute": "B", "on_the_site_of": "Si"}, "method": {"name": "r²SCAN supercell, relaxed in a fixed cell and corrected for its strain", "program": "dft", "known_error": "In pure non-magnetic metals, plain r²SCAN missed 22 measured heats of solution by 0.13 eV on average and up to 0.5, 32 changes of volume by 0.6 Å³ and up to 3.8, with transition metals' the worst, and 18 bindings with a vacancy by 0.07 eV and up to 0.2, and all three heats at saturation were 0.3 to 0.7 eV too high; no compound was checked; no magnet was checked in this functional."}, "notes": ["The remaining notes are on the crystal's structure and ground state.", "A real form can lie above another if it is made at high pressure or temperature. DFT can also misrank two forms, as r²SCAN puts rutile above anatase, and hcp Co above bcc.", "r²SCAN can give a metal moments that are too large, or that the real one lacks, and can choose the wrong order."], "caution": "The crystal's structure or ground state is in some doubt; see the notes after the results.", "values": {"replaces": "Si", "heat_of_solution_from_its_element_eV": -0.24, "chemical_potential_of_the_replaced_atom_for_that_heat_from_its_element_eV": -0.92, "heat_of_solution_at_saturation_eV": 1.91, "change_of_volume_Å3_per_solute_atom": -6.6}, "structure": {"cell": {"a": 7.106, "c": 4.802}, "sites": [["V", "4d", "1/3", "2/3", 0], ["V", "6g", 0.2463, 0, 0.25], ["Si", "6g", 0.6047, 0, 0.25]], "relaxed_in": "r²SCAN", "starting_structure": "a calculated one from the Materials Project"}, "ground_state": {"method": "r²SCAN", "program": "dft", "energy_above_hull_meV_per_atom": 45, "magnetic_order": "ferrimagnetic", "kind_of_order_is_decided_in_this_method": false}, "notes_on_the_results": {"notes": ["One atom of B took the place of one of Si in a ferrimagnetic supercell of 96 atoms that repeats every 9.6 Å, and the atoms were relaxed in the fixed cell.", "Its heat of solution on Si is −0.24 eV, counted from α-rhombohedral B (space group R-3m), so dissolving it gives off heat. That is for the growth of the host that favours the solute most, with a chemical potential, counted from the element at 0 K, of −0.92 eV for Si, in equilibrium with solid V₃Si from the Materials Project. At saturation the heat on Si is 1.91 eV, with chemical potentials, counted from the elements at 0 K, of −2.15 eV for B and −0.92 eV for Si, in equilibrium with solid V₃Si from the Materials Project and solid V₁₀Si₆B from the Materials Project. The higher the heat at saturation, the less dissolves there. The other elements' sites weren't calculated, and may be cheaper.", "Relaxing moves the nearest atoms: 9 V by 0.11 Å inwards on average; 2 Si by 0.07 Å outwards. The B ends 0.05 Å off the site, and as nearest neighbours has 9 V at 2.30 to 2.50 Å and 2 Si at 2.92 Å. By the cell's stress and the host's bulk modulus, each atom of B would shrink the crystal by 6.6 Å³, or 50% of a mean atom's volume. For the fixed cell's strain, 0.01 eV has been taken off its energy there. The B has next to no moment. It changes the crystal's net moment by +0.30 μB.", "No site between the atoms was calculated, and B usually prefers one in a metal. The cell was relaxed again after the B had been pushed 0.3 Å off its place, so that no symmetry could hold it. That gained no more than 0.02 eV. A lower form may still have been missed. Zero-point motion and the entropy of vibrations are left out.", "The remaining notes are on the crystal's structure and ground state.", "The crystal lies 45 meV per atom above another structure of this formula, a measured one (COD 1539602) in space group I4/mcm.", "The magnetic order is undecided, since the lowest states are too close to rank with confidence."]}, "run_times": {"this_property": ["Choice of a supercell: 2 s on 16 vCPUs (AMD EPYC).", "r²SCAN single point (16 atoms, 900 k-points, spin-polarised): 22 s on 16 vCPUs (AMD EPYC).", "r²SCAN single point, 3 runs (spin-polarised): from 17 s (16 atoms, 900 k-points) to 8.1 min (96 atoms, 150 k-points) on 16 vCPUs (AMD EPYC), summing to 8.8 min.", "r²SCAN relaxation in a fixed cell, 3 runs (96 atoms, 3×3×3 k-mesh, spin-polarised): from 2.6 min (4 steps) to 9.3 min (5 steps) on 16 vCPUs (AMD EPYC), summing to 16 min.", "Together these used 6.7 vCPU-hours.", "Its runs, timed or not, include those on the perfect crystal, but not any shared ones behind its elements' energies and its competing phases."]}}